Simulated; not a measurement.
{"what": "Modifying a surface, as before an etch: O replaced by 2 F, on a rearranged form of amorphous Al₂O₃ with F", "coverage": "1 exchange in the cell, which is 0.9 per nm²", "series": "The coverage changes, through 1, 2, 3, 4 and 6 in the cell.", "method": "Plane-wave PAW DFT in our DFT code, with a smooth cutoff centred on 570 eV, a Γ-centred 2×2 mesh, a dipole correction, and Gaussian smearing of 0.02 eV, extrapolated to zero. Slabs and gases were relaxed in r²SCAN+rVV10. RPBE, rev-vdW-DF2 and HSE06 are single points on the r²SCAN+rVV10 structures and lattice, and of those only rev-vdW-DF2 has dispersion. The cell keeps the untreated lattice, so a modified layer can be strained. Energies have no zero-point, thermal or spin–orbit terms, and none is a barrier. Each slab's energy had a search for lower electronic states, spin-polarised ones included (a lighter one in HSE06). Each gas is the lowest of a few shapes, in each functional's own lowest spin, which needn't be the measured ground state.", "starting_surface": "Al₃₆F₈H₆O₅₃, over 110.9 Å². The slab was cut from a glass that the learned potential PET-MAD-S 1.6 quenched from the melt, and that r²SCAN+rVV10 relaxed to zero stress. Its lower part is held, and carries three split water molecules. That potential placed the water, and annealed the slab, and r²SCAN+rVV10 then chose among several forms. The top's F atoms took the places of the hydroxyls from four split water molecules. This is one patch of 1.1 nm² of one glass, whose sites differ from each other and from other patches'. All that, and any count in its name, describes the surface as it was first made. A further search with nothing added, on learned potentials and then in DFT, found a rearranged form, which is the start here. Its energy against the first, in eV a cell, is -1.16 in r²SCAN+rVV10, -1.45 in RPBE and -1.20 in rev-vdW-DF2. Back bonds broken: 5 Al–O and 3 Al–F. New ones: 3 Al–F and 3 Al–O. Some F has gone into the slab, down to 3.7 Å under the first form's top cation. Atoms other than H, N, O, S and halogens that lie over 1.2 Å from the first places that they best match: 1 Al (up to 1.8 Å; 1 lifted, by up to 1.6). A real surface needn't have this form.", "search": "Basin hopping with short anneals, on the learned potentials PET-MAD-XS and PET-MAD-S (1.6), which have no spin, tried 4,885 structures, with the added atoms on the surface, in its bonds and beneath it. The lowest from a search that began on the surface as it was first made was a start and a candidate too. The surface's own atoms could move, but none was added or lost beyond the exchange, which fixes only the net composition. A structure didn't count if a molecule had come off, if two like added atoms had bonded, if one lay among the held atoms, or if it stood over 6 Å above the starting top. DFT calculated 18 of them and relaxed 8, with PET-MAD-S choosing the optimiser's steps. The lowest in this cell needn't be the real surface's form, nor one that it can reach.", "known_errors": "This surface's values haven't been checked against measurements. On elemental metals, r²SCAN+rVV10 overbound 14 measured adatoms by a mean 12% of their bonds (0.41 eV), and RPBE erred by 5%. Against nine measured enthalpies of reactions among main-group gases, the bare electronic energies were off by a mean 2% (0.16 eV) in r²SCAN+rVV10, 8% in RPBE, 5% in rev-vdW-DF2 and 2% in HSE06. Against four of tungsten's fluorides, which also lack spin–orbit coupling, r²SCAN+rVV10 overbound by a mean 7% (0.9 eV). Removal energies haven't been checked against measurements, and aren't etch rates. They can jump by several eV between coverages, with how well the hole heals. Of about 1,600 whose remaining atoms another calculation also reached, a fifth were over 10% lower with the rest in its lowest known form. RPBE's removal energies can be far below the others'. In one test each on Si, TiN and HfO₂, relaxing the slabs in RPBE at its own volume raised them by 1, 5 and 19% (up to 0.65 eV), which closed under a fifth of that difference. A second search, twice as hard and from another seed, ended over 0.05 eV a cell above or below the first in 3 of 78 plain overlayers, and in 33 of 76 rebuilt layers. Those 33 differed by a median 3% of the mean reaction energy (0.04 eV), and four by over 10%. On the same structures and one k-point, VASP differed from our DFT code by a mean 0.7% in both 173 reaction energies (0.01 eV) and 100 removal energies (0.03 eV). Lower structures can still have been missed. A rebuilt layer's shift of levels depends on the structure that its search ended in, which all the methods share. In 76 such layers a second search moved it by a mean 22% (0.24 eV) in r²SCAN+rVV10, and by up to 2 eV, with a change of sign. It moved 78 plain overlayers' shifts by a mean 4%, and seven of those by 0.05 to 0.5 eV.", "lowest_structure_in_r²SCAN+rVV10": "Back bonds broken in the cell, besides those of the atoms that were exchanged: 0. Added atoms that lie beneath a neighbour: 1.", "reaction_energies_eV (negative is downhill)": [{"reaction": "O(surface) + 2 HF(g) → 2 F(surface) + H₂O(g)", "mean_from_the_starting_surface": {"r²SCAN+rVV10": -1.57, "RPBE": -1.23, "rev-vdW-DF2": -1.36, "HSE06": -1.43}, "methods_on_its_sign": "they agree"}, {"reaction": "O(surface) + F₂(g) → 2 F(surface) + 1/2 O₂(g)", "mean_from_the_starting_surface": {"r²SCAN+rVV10": -4.71, "RPBE": -4.27, "rev-vdW-DF2": -4.36, "HSE06": -4.63}, "methods_on_its_sign": "they agree"}], "taking_off_an_atom": {"about": "The energy to take one atom of the surface into the gas, alone or with ligands from within 5 Å. PET-MAD-S ranked up to 12 unlike atoms that have enough within that reach, mostly with only their own and the nearest others, and DFT relaxed what the easiest of those left behind. That had no further search, so each value is an upper bound on its reaction's energy in this cell. A lone atom was taken from a modified site. Bonds and moves are net changes, since a like atom can drop into the hole. Only these products were tried.", "from_this_surface": [{"leaves_as": "AlF₃(g)", "its_unpaired_electrons_in_r²SCAN+rVV10": 0, "energy_eV": {"r²SCAN+rVV10": 4.04, "RPBE": 3.06, "rev-vdW-DF2": 3.71, "HSE06": 3.52}, "methods_on_the_sign": "they agree", "bonds_cut": {"Al–O": 2, "Al–F": 1}, "its_ligands": "It had 2 of its 3 ligands, and took 1 from other atoms.", "atoms_tried": 9, "largest_move_of_the_rest_Å": 1.17}]}, "the_modified_layer": {"about": "All in r²SCAN+rVV10, as means over each group. For the surface's own atoms, two numbers are the values before and after the modification. Bonds are judged by distance. A back bond joins two of the starting surface's atoms, other than H and terminal groups, and counts as broken once it's 25% longer or another atom has gone into it. ICOHP (more negative for a stronger covalent bond, and not a bond energy) and the bond order ICOBI come from our DFT code's own, still provisional projection, and compare only between bonds of the same elements. Bader's charges are left out where their basins are in doubt. Löwdin's depend on the projection, and show only trends.", "added_atoms": [{"atoms": "1 F, bonded to 2 Al, with at least one of those over 0.6 Å above it", "height_over_those_Å": 0.22, "Bader_charge_e": -0.91, "Löwdin_charge_e": -0.45, "F–Al": {"length_Å": 1.804, "ICOHP_eV": -5.3, "ICOBI": 0.39}}, {"atoms": "1 F, bonded to 1 Al", "height_over_those_Å": 0.87, "Bader_charge_e": -0.88, "Löwdin_charge_e": -0.52, "F–Al": {"length_Å": 1.66, "ICOHP_eV": -7.32, "ICOBI": 0.59}}], "lowest_and_highest_added_atom_over_the_starting_top_Å": [-2.3, -0.28], "mean_distance_to_the_nearest_like_added_atom_Å": {"F": 4.91}, "the_surface's_atoms": [{"atoms": "3 Al, bonded to 1 F of the added atoms", "rise_Å": 0.25, "Bader_charge_e": [2.59, 2.6], "change_of_Löwdin_charge_e": 0.05, "back_bonds_an_atom": {"before": 3.7, "kept": 2.7, "lost_in_the_exchange": 1.0}, "kept_back_bonds": {"to": "F, O", "length_Å": [1.813, 1.791], "ICOHP_eV": [-5.48, -5.66], "ICOBI": [0.488, 0.506]}}], "broken_back_bonds_in_the_cell": 0}, "levels_eV": {"about": "The edges are the highest filled and lowest empty levels on the mesh, from the vacuum over the top face. The whole slab's are often states of its untreated back, so the upper half's take only levels with a third or more of their weight above about the starting slab's middle, and can jump by 1 eV or more as a level crosses that share. They are a thin slab's, which may be surface states, and aren't the bulk's ionisation energy or electron affinity.", "edges": {"r²SCAN+rVV10": {"before": {"whole_slab": [-8.77, -4.01], "upper_half": [-8.82, -3.23]}, "after": {"whole_slab": [-8.77, -3.97], "upper_half": [-8.79, -3.2]}}, "HSE06": {"before": {"whole_slab": [-9.63, -3.83], "upper_half": [-9.7, -3.15]}, "after": {"whole_slab": [-9.63, -3.8], "upper_half": [-9.68, -3.12]}}}, "rise_of_the_vacuum_level_over_the_held_atoms'_potential": {"r²SCAN+rVV10": -0.02, "RPBE": -0.02, "rev-vdW-DF2": -0.02, "HSE06": -0.02}}, "other_structures": {"others_that_r²SCAN+rVV10_relaxed_to_within_0.01_to_0.2_eV_a_cell": 4, "some_with_other_sites_or_bonds (which needn't be the next lowest)": [{"r²SCAN+rVV10_energy_above_this_one_eV_a_cell": 0.13, "added_atoms": "1 F bonded to 2 Al; 1 F bonded to 2 Al, with at least one of those over 0.6 Å above it. Broken bonds of the surface's own: 0."}, {"r²SCAN+rVV10_energy_above_this_one_eV_a_cell": 0.19, "added_atoms": "1 F bonded to 1 Al; 1 F bonded to 2 Al. Broken bonds of the surface's own: 0."}]}, "structure": {"about": "Relaxed in r²SCAN+rVV10, in Cartesian Å, and without its 57 deepest atoms.", "cell": [[10.363, 0.0, 0.0], [-0.074, 10.699, 0.0], [0.0, 0.0, 31.0]], "added": ["F 5.65 0.06 13.11", "F 9.92 1.41 11.09"], "others": ["F 9.62 2.53 13.57", "F 5.12 3.10 13.26", "F 8.44 10.10 12.69", "Al 7.07 0.05 12.24", "Al 8.92 2.53 12.09", "O 7.32 1.82 11.94", "F 8.89 6.62 11.84", "Al 5.84 2.84 11.80", "O 8.83 4.08 11.29", "F 1.08 7.97 11.15", "O 6.15 4.50 11.13", "Al 7.67 5.50 11.05", "O 3.43 9.81 11.02", "O 3.49 6.67 10.88", "O 6.35 9.86 10.78", "O 6.49 6.92 10.75", "O 4.91 1.73 10.72", "Al 2.79 8.29 10.66", "O 3.39 4.06 10.64", "O 0.61 5.52 10.54", "Al 4.80 10.66 10.42", "Al 9.95 7.02 10.42", "Al 5.08 5.82 10.41", "Al 2.32 5.36 10.31", "O 8.80 8.52 9.99", "Al 7.01 8.42 9.94", "Al 3.65 2.57 9.82", "F 0.64 3.10 9.80", "Al 9.76 4.35 9.73", "Al 0.64 1.29 9.65", "O 0.86 10.23 9.56", "O 8.65 5.86 9.50", "O 2.42 1.42 9.36", "F 8.28 3.16 9.07", "Al 10.02 9.17 8.92", "O 2.70 8.50 8.87", "Al 2.59 10.36 8.69", "O 0.24 7.44 8.68", "O 5.20 5.76 8.66", "O 4.45 10.54 8.63", "O 2.46 5.63 8.55", "O 7.24 0.43 8.46", "F 4.38 3.23 8.40", "O 9.89 1.32 8.24", "O 6.34 8.39 8.23"]}, "run_times": ["r²SCAN+rVV10 relaxation of the starting surface in our DFT code, with other functionals' single points, 2 runs (103 atoms): 857 to 1,030 s each on 16 vCPUs (Intel Xeon).", "r²SCAN+rVV10 relaxations of a gas in our DFT code, with other functionals' single points, 5 runs (2 to 4 atoms): 85 to 1,851 s each on 8 vCPUs (AMD EPYC).", "relaxations with the treatment undone, on the learned potential PET-MAD-S (1.6): 154 s on 16 vCPUs (AMD EPYC 9755).", "HSE06 single points in our DFT code, from r²SCAN+rVV10's states, 2 runs (103 to 104 atoms): 417 to 1,121 s each on 32 vCPUs (Intel Xeon).", "basin hopping on the learned potentials PET-MAD-XS and PET-MAD-S (1.6), 3 runs (104 atoms): 1,011 to 1,722 s each on 16 vCPUs (AMD EPYC).", "r²SCAN+rVV10 relaxations of a coverage's candidates in our DFT code, with other functionals' single points (104 atoms): 1,949 s on 16 vCPUs (Intel Xeon).", "r²SCAN+rVV10 relaxations of the surfaces that products leave behind, in our DFT code, with other functionals' single points (100 atoms): 544 s on 16 vCPUs (Intel Xeon)."]}